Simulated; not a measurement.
{"formula": "Ba2InGa3Al4", "space_group": "P-4m2", "property": "surface energy and work function", "of": {"face": "(1 0 0)", "terminations": ["BaGa2Al2, with BaInGaAl2 at 2.31 Å beneath it as cut", "BaInGaAl2, with BaGa2Al2 at 2.31 Å beneath it as cut"]}, "method": {"name": "r²SCAN on a slab", "program": "dft", "known_error": "In our r²SCAN tests, work functions were 0.2 eV too low on average and up to 0.7 (37 faces of 16 crystals), and five elements' mean surface energies within 21% of measurement; compounds' are untested."}, "notes": ["The surface stress is rough: in our test on one face of a metal, it went from 0.8 to 1.9 N/m with the mesh and the thickness.", "The cut breaks 11.7 Ba–Al (3.51 to 3.57 Å), 9.8 Ba–Ga (3.52 to 3.65 Å), 5.9 Ga–Al (2.70 to 2.76 Å), 3.9 Al–Al (3.26 Å), 3.9 In–Ga (3.26 Å), 2.0 Ba–In (3.65 Å) and 2.0 In–Al (2.76 Å) bonds per nm², for the two new faces together.", "The slab's two sides differ, so its energy and stress are their means, and any pair of numbers is in the order of the terminations.", "The slab is bare and stoichiometric. A learned potential (PET-OMat) chose its cut and starting positions, from which r²SCAN relaxed it, with its middle held. A reconstruction may have been missed, and no other thickness was tried."], "values": {"mean_surface_energy_J_per_m2": 0.77, "work_function_eV": [3.47, 3.57], "mean_tensile_surface_stress_averaged_over_directions_N_per_m": 1.2, "outer_atoms_move_out_from_slab_middle_A": [{"Ba": 0.11, "Ga": -0.01, "Al": {"least": -0.16, "greatest": 0.14}}, {"Ba": 0.09, "In": 0.27, "Ga": -0.11, "Al": {"least": -0.22, "greatest": 0.03}}]}, "structure": {"cell": {"a": 4.612, "c": 11.104}, "sites": [["Ba", "2g", 0, 0.5, 0.2544], ["In", "1a", 0, 0, 0], ["Ga", "1b", 0.5, 0.5, 0], ["Ga", "2g", 0, 0.5, 0.6272], ["Al", "1c", 0.5, 0.5, 0.5], ["Al", "1d", 0, 0, 0.5], ["Al", "2g", 0, 0.5, 0.8635]], "relaxed_in": "r²SCAN", "starting_structure": "a calculated one from the Alexandria database", "slab": {"atoms": 30, "thickness_A": 13.8, "surface_cell": {"a": 4.61, "b": 11.1, "gamma": 90.0}}}, "ground_state": {"method": "r²SCAN", "program": "dft", "energy_above_hull_meV_per_atom": 25, "magnetic_order": "none"}, "run_times": {"this_property": ["The learned potential PET-OMat, first guess at the structure, which DFT may not use (10 atoms): 8 s on 4 vCPUs (Intel Xeon).", "The learned potential PET-OMat, screening and relaxations of candidate slabs, 3 runs (at most 112 atoms): from 40 s (1 face) to 5.2 min (13 faces) on 16 vCPUs (AMD EPYC), summing to 6.6 min.", "r²SCAN relaxation in a fixed cell, 4 runs (cell with vacuum): from 20 s (10 atoms, 64 k-points, 4 steps) to 2.4 min (40 atoms, 18 k-points, 6 steps) on 16 vCPUs (Intel Xeon), summing to 4.4 min.", "r²SCAN single point, 7 runs: from 16 s (10 atoms, 864 k-points) to 88 s (40 atoms, 45 k-points, cell with vacuum) on 16 vCPUs (Intel Xeon), summing to 6.3 min.", "r²SCAN single point (10 atoms, 144 k-points, cell with vacuum): 60 s on 4 vCPUs (Intel Xeon).", "Together these used 4.7 vCPU-hours.", "These runs were for 4 cuts of its faces together."]}}